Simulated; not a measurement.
{"formula": "BaSrCaWO6", "space_group": "Cm", "property": "dielectric response", "method": {"name": "r²SCAN perturbation theory, at 0 K", "program": "dft"}, "notes": ["The indices and the reflectance, at normal incidence, hold well below the gap and above the vibrations, and the polarisability is by Clausius and Mossotti's relation. A single permittivity is a mean over directions, and the single index and the reflectance follow from the mean electronic permittivity. The principal indices are listed lowest first, and the birefringence is their spread.", "Tensors have x along a and y in the plane of a and b, and a Born tensor is that of the atom at its site's listed position, with a row for each direction of the field. An element's sites are numbered in the structure's order.", "The listed frequencies are harmonic, at Γ and transverse, with each degenerate set given once, and a negative one is imaginary. Stability away from Γ wasn't calculated.", "The values leave out spin–orbit coupling.", "The remaining notes are on the crystal's structure and ground state.", "In a wide-gap oxide of Ti, V, Nb, Ta, Mo or W, the gap in r²SCAN is typically 0 to 15% below the measured edge of absorption, by our tests."], "caution": "Some of these results are doubtful; see the notes after them.", "values": {"static_permittivity": null, "electronic_permittivity": 4.08, "ionic_permittivity": null, "refractive_index": 2.02, "principal_refractive_indices": [2.019, 2.02, 2.024], "birefringence": 0.005, "reflectance_below_the_gap": 0.114, "electronic_polarisability_Å3_per_formula_unit": 17.4, "static_permittivity_tensor": null, "electronic_permittivity_tensor": [[4.09, 0, -0.01], [0, 4.08, 0], [-0.01, 0, 4.08]], "born_charges_e": [{"site": "Ba", "mean": 2.71, "tensor": [[2.65, 0, -0.02], [0, 2.69, 0], [-0.18, 0, 2.79]]}, {"site": "Sr", "mean": 2.54, "tensor": [[2.56, 0, 0.05], [0, 2.54, 0], [-0.17, 0, 2.51]]}, {"site": "Ca", "mean": 3.05, "tensor": [[3.01, 0, -0.27], [0, 3.01, 0], [0.26, 0, 3.13]]}, {"site": "W", "mean": 6.99, "tensor": [[7.11, 0, -0.05], [0, 6.97, 0], [0.17, 0, 6.88]]}, {"site": "O1", "mean": -2.53, "tensor": [[-2.7, 0, -1.15], [0, -1.79, 0], [-1.13, 0, -3.12]]}, {"site": "O2", "mean": -2.56, "tensor": [[-2.93, 0, -1.07], [0, -1.61, 0], [-1.17, 0, -3.16]]}, {"site": "O3", "mean": -2.55, "tensor": [[-2.41, -0.87, 0.65], [-0.93, -2.9, 0.72], [0.56, 0.67, -2.33]]}, {"site": "O4", "mean": -2.54, "tensor": [[-2.44, 0.83, 0.61], [0.82, -3.01, -0.75], [0.56, -0.8, -2.18]]}], "infrared_active_frequencies_cm-1": [-7, 89, 113, 116, 121, 122, 126, 141, 203, 204, 217, 241, 263, 265, 281, 299, 313, 324, 414, 426, 435, 566, 567, 586, 588, 594, 824], "permittivity_that_each_adds": null, "other_optical_frequencies_cm-1": [], "highest_polar_longitudinal_frequency_cm-1": 825}, "structure": {"cell": {"a": 10.121, "b": 5.87, "c": 5.92, "beta": 125.15}, "sites": [["Ba", "2a", 0, 0, 0], ["Sr", "2a", 0.4975, 0, 0.4826], ["Ca", "2a", 0.2501, 0, 0.747], ["W", "2a", 0.7487, 0, 0.2472], ["O", "2a", 0.5236, 0, 0.9388], ["O", "2a", 0.976, 0, 0.5315], ["O", "4b", 0.2093, 0.2769, 0.4419], ["O", "4b", 0.2861, 0.2605, 0.0681]], "relaxed_in": "r²SCAN", "starting_structure": "a calculated one from the Materials Project"}, "ground_state": {"method": "r²SCAN", "program": "dft", "energy_above_hull_meV_per_atom": 14, "magnetic_order": "none"}, "notes_on_the_results": {"notes": ["The static permittivity is too unsure to count as a result. A polar vibration, at 7i cm⁻¹, is too near zero to tell whether the crystal would distort, since for such a vibration a real frequency under 29 cm⁻¹ can't be told from an imaginary one. From the electrons and the real vibrations alone, the static permittivity would be 21.8 along b, and from 17.4 to 22.4 in the plane of a and c, with a mean of 20.5. That leaves out a polar vibration that came out imaginary or at zero, so a real crystal's value may be far higher for a field along that vibration's dipole.", "The lowest optical vibration's kinetic energy is 69% O and 28% Sr, and the highest one's 100% O.", "By site, the lowest vibration's kinetic energy is 42% O2, 28% Sr, 12% O3 and 12% O4."], "on_the_method": {"known_error": "In our tests against measurements, in r²SCAN, electronic permittivities under 5, in transition metals' compounds, were typically 10% off (4 crystals)."}}, "run_times": {"this_property": ["r²SCAN DFPT Γ-point phonons, permittivity and Born charges with their ground state (10 atoms, 4×4×4 k-mesh, further k-points of its own for the field's response): 38 s on 16 vCPUs (Intel Xeon)."]}}